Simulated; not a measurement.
{"fragment": "I", "formula": "I", "face": "Rh(111)", "about": "Part of a network of reactions for the thermal atomic layer deposition of Rh on itself. The slab was cut from the crystal at rev-vdW-DF2's lattice (a = 3.811 Å), and is 6.6 Å thick, with its lowest 50% of atoms held. In rev-vdW-DF2's tests of this slab with Cl, CO and an adatom, a finer k-mesh than the energies' moved an energy of adsorption by up to 0.01 eV (0.6%), a wider cell (where the site was the same) by 0.04 eV (2.1%), and more held layers by 0.06 eV (3.0%), where the percentages are of those energies' mean size. The clean slab has no moment in rev-vdW-DF2, but r²SCAN+rVV10 has a magnetic state that is 3 meV an atom lower, which isn't used.", "method": "Plane-wave PAW DFT. rev-vdW-DF2 made the structures and vibrations, from starts that learned potentials proposed, and r²SCAN+rVV10, optB88-vdW and RPBE are single points on those structures. optB88-vdW is close kin to rev-vdW-DF2, so their agreement shows little, and RPBE has no dispersion, so it binds large fragments too weakly. A star marks what is adsorbed. Each fragment is alone in its cell on a clean face, where a film that grows is crowded and rough. Energies are electronic, with no zero-point energy unless they say so. The slab is Rh64, with its lowest 32 atoms held, in a cell of 1.01 nm² by 22.5 Å, with a dipole correction. Its k-mesh is 2×2 shifted for structures and 3×3 shifted for energies, which are extrapolated from a Gaussian smearing of 0.2 eV. Each energy had a search for lower electronic states. rev-vdW-DF2's also tested for a magnet, and the other methods have spin only where it found one. Free molecules and solids were relaxed in rev-vdW-DF2 too, in cells and meshes of their own, and each method has one cutoff for them and the slab. Atoms count as bonded within 1.22 times the sum of their covalent radii plus 0.1 Å, and hollows of different stacking aren't told apart. Wavenumbers are with the slab held still, so by the reduced mass the stretch of a bond to one of its atoms is too low, by up to about half where that atom is much the lighter.", "search": "The learned potential PET-MAD relaxed 32 starts, which were made by docking it at random sites. Another learned potential relaxed 48 more starts. DFT relaxed 3 of the proposed structures.", "known_errors": ["Against 9 binding energies of H, O and small molecules on Ru, Rh and Ir, derived from measurements, the mean absolute error was 0.33 eV (29% of the mean size) in rev-vdW-DF2, 0.49 (43%) in r²SCAN+rVV10, 0.33 (29%) in optB88-vdW and 0.29 (25%) in RPBE. In rev-vdW-DF2, all of them were too strong. RPBE's error is mostly that of NH₃ and two alkanes, which it binds too weakly or not at all. In rev-vdW-DF2, 7 differences between them of over 0.2 eV (0.61 on average) were 25% off, and 100% had the right sign. So rev-vdW-DF2 missed our pass mark (0.2 eV and 25%, with differences under 50% off and 85% right in sign). Trends between faces are barely tested. No measured case had a halogen, a precursor or a large ligand, or was on Mo or a compound.", "A random 75 early fragments were searched again, about three times as hard and from another seed. In rev-vdW-DF2 that found a state over 0.1 eV lower (3% of a mean formation energy) in 6 of them, by at most 0.8 eV. The larger ones among them had had about 50 to 65 starts on PET-MAD, where later ones have 112."], "adsorption_energy_eV": {"reaction": "I(g) → I*", "unpaired_electrons_in_the_gas": 1, "rev-vdW-DF2": -3.4, "r²SCAN+rVV10": -3.62, "optB88-vdW": -3.31, "RPBE": -2.64, "range": "0.98 eV, 30% of their mean size (0.31 eV without RPBE)", "signs": "agree"}, "formation_energy_eV": {"reaction": "HI(g) → I* + 0.5 H2(g)", "rev-vdW-DF2": -2.27, "r²SCAN+rVV10": -2.53, "optB88-vdW": -2.23, "RPBE": -1.61, "range": "0.92 eV, 43% of their mean size (0.30 eV without RPBE)", "signs": "agree"}, "desorption": {"about": "Whole, by detailed balance with an ideal gas, assuming that every collision sticks with no barrier, on 15 sites a nm². It may react sooner. The adsorbate's atoms vibrate harmonically on a rigid slab, with imaginary modes and those under 50 cm⁻¹ raised to that, which understates the entropy of what is loosely bound.", "°C": [200, 300, 400], "rev-vdW-DF2_zero_point_change_on_adsorbing_eV": 0.02, "free_energy_of_adsorption_at_10_Pa_eV": {"rev-vdW-DF2": [-2.38, -2.17, -1.96], "r²SCAN+rVV10": [-2.6, -2.39, -2.19], "optB88-vdW": [-2.3, -2.09, -1.88], "RPBE": [-1.63, -1.42, -1.21]}, "log10_rate_constant_per_s": {"rev-vdW-DF2": [-21.5, -15.3, -10.9], "r²SCAN+rVV10": [-23.9, -17.2, -12.6], "optB88-vdW": [-20.6, -14.6, -10.3], "RPBE": [-13.5, -8.7, -5.3], "range": [10.4, 8.5, 7.3], "range_without_RPBE": [3.3, 2.6, 2.3]}}, "in_rev-vdW-DF2": {"bonded": "I to 3 Rh", "bonds_to_the_slab_Å": {"I1–Rh(s)": [2.66, 2.66, 2.66]}, "bader_charge_e": -0.01, "work_function_eV": {"clean": 5.43, "with_it": 5.07}, "d_band_centre_of_the_bonded_atoms_when_clean_eV": -1.77, "largest_move_of_a_slab_atom_Å": 0.07, "wavenumbers_cm-1": "68 70 131", "poses_and_their_eV_above_it_on_the_structures_mesh": [["I to 3 Rh", 0.0], ["I to 3 Rh", 0.04]], "structure_Å": "I1 0.00 0.00 2.15; Rh(s) 1.41 0.80 0.04; Rh(s) 0.01 -1.62 0.04; Rh(s) -1.39 0.80 0.04"}, "run_times": ["a search for a fragment's poses with the learned potential PET-MAD (65 atoms): 43 s on 16 vCPUs (AMD EPYC).", "relaxations with a learned potential, and not DFT (65 atoms): 4 s on one shared H100.", "rev-vdW-DF2 relaxation of a slab, 4 runs (64 to 65 atoms): 27 to 64 s each on 16 vCPUs (AMD EPYC).", "rev-vdW-DF2 single point on a slab, with a search for lower electronic states, 3 runs (64 to 65 atoms): 21 to 281 s each on 16 vCPUs (AMD EPYC).", "r²SCAN+rVV10 single point on a slab, with a search for lower electronic states, 2 runs (64 to 65 atoms): 103 to 148 s each on 16 vCPUs (AMD EPYC).", "optB88-vdW single point on a slab, with a search for lower electronic states, 2 runs (64 to 65 atoms): 43 to 77 s each on 16 vCPUs (AMD EPYC).", "RPBE single point on a slab, with a search for lower electronic states, 2 runs (64 to 65 atoms): 26 to 35 s each on 16 vCPUs (AMD EPYC).", "rev-vdW-DF2 force constants of an adsorbate by finite differences in the DFT code (65 atoms): 91 s on 16 vCPUs (AMD EPYC)."]}